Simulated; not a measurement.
{"formula": "NbNi12Si3", "space_group": "P4/mmm", "property": "optical response and colour of a metal", "method": {"name": "r²SCAN", "program": "dft", "known_error": "In our tests on 21 metals, its reflectance near 633 nm missed the measured one by 4 percentage points in the median, but by 19 to 28 in copper, TiN and AuAl₂, and in an earlier test by 38 in VN."}, "notes": ["The spectrum is that of independent particles, without local fields or spin–orbit coupling. The free electrons' damping isn't calculated, but taken as 0.1 eV. The transitions between bands are smeared by 0.1 eV, and their lifetimes, which would smooth peaks and dips, are left out.", "A reflectance is a flat surface's at normal incidence, and the colour is that of its mirror reflection in daylight. They and ε are means over polarisations. The film is free-standing and has that mean ε, and the sunlight is AM1.5G. The sphere is far smaller than the wavelength, and a value for a range is a mean over photon energy.", "The lowest plasmon is taken as the first energy at which ε₁ rises through zero with an ε₂ under 2, or under 5 if that zero is sharp. The strongest peak of energy loss can lie far higher. Over 8 eV ε₁ often grazes zero, so the plasmon can be many eV wide, and another zero could have counted. Its energy hasn't been tested against measurement."], "values": {"unscreened_plasma_energy_of_free_electrons_eV": 2.12, "least_unscreened_plasma_energy_over_polarisations_eV": 1.16, "polarisation_of_plasmon_and_onset": "across c", "lowest_plasmon_eV": 19.24, "interband_onset_eV": null, "reflectance_percent": {"450 nm": 57, "550 nm": 63, "633 nm": 67, "650 nm": 67}, "permittivity_at_633_nm": {"ε1": -9.1, "ε2": 33}, "interband_ε2": {"0.5 eV": 32, "0.75 eV": 54, "1 eV": 59, "1.25 eV": 53, "1.5 eV": 54, "2 eV": 31, "3 eV": 15, "5 eV": 8.0}, "plasmonic_quality_−ε1/ε2_at_633_nm": 0.27, "colour_CIELAB": {"L*": 84, "a*": 1, "b*": 5, "C*": 5}, "sunlight_absorbed_by_an_opaque_piece_percent": 36, "daylight_through_a_10_nm_film_percent": 17, "width_of_hyperbolic_range_eV": 0.0, "absorption_of_a_small_sphere_in_water_um2_per_um3": {"400 to 700 nm": 13, "700 to 1350 nm": 2.6}, "mean_interband_ε2_from_800_to_2500_nm": 52}, "structure": {"cell": {"a": 3.523, "c": 13.948}, "sites": [["Nb", "1a", 0, 0, 0], ["Ni", "1c", 0.5, 0.5, 0], ["Ni", "1d", 0.5, 0.5, 0.5], ["Ni", "2h", 0.5, 0.5, 0.2551], ["Ni", "4i", 0, 0.5, 0.1329], ["Ni", "4i", 0, 0.5, 0.3775], ["Si", "1b", 0, 0, 0.5], ["Si", "2g", 0, 0, 0.2583]], "relaxed_in": "r²SCAN", "starting_structure": "a guess, made by putting other elements into a known structure and scaling its cell"}, "ground_state": {"method": "r²SCAN", "program": "dft", "energy_above_hull_meV_per_atom": 15, "magnetic_order": "none"}, "notes_on_the_results": {"notes": ["The free electrons' plasma energy is 2.12 eV (2.5 across c and 1.2 along c). The plasmon is given for light polarised across c, where the crystal conducts best. That polarisation's ε₁ first rises through zero at 0.29 eV, but with an ε₂ of 43 that is too damped to count as a plasmon. The lowest zero that is sharp, or has little loss, is the plasmon at 19.24 eV.", "Up to 8 eV, the mean ε₂ of the transitions between bands has a local peak of 59 at 1.0 eV. For light polarised across c, the ε₂ of the transitions between bands is already over 1 at 0.3 eV, the lowest energy that is looked at, so no onset is given. A clear window, in which it stays under 1 just above the plasmon, is looked for only where the plasmon lies under 5 eV.", "At 633 nm, depending on the polarisation, it reflects 68% across c and 65% along c, a contrast of 3 points.", "The absorption of a small sphere of it in water has no strong, clear peak between 0.5 and 5 eV, but rises to 59 μm² per μm³ by 5 eV. The sphere's plasmon needs ε₁ near −3.5 and a small ε₂.", "From 4.97 eV to 5.55 eV, ε₁ is negative for one polarisation and positive for another. But to count as hyperbolic it has to be larger in size than ε₂ in both, and no such range is 0.05 eV wide. Within that stretch it comes nearest at 5.40 eV, where ε is −1.1 + 7.6i across c and 0.97 + 8.6i along c."]}, "run_times": {"this_property": ["r²SCAN single point with independent-particle optics (16 atoms, 324 k-points, 162-point k-mesh for the optics, 247 bands, k·p interpolation between the k-points): 3.7 min on 4 vCPUs (Intel Xeon)."]}}